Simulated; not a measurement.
{"formula": "Ba2OSe", "space_group": "P4/nmm", "property": "Seebeck coefficient against doping and temperature", "of": {"carriers": "holes"}, "method": {"name": "Boltzmann equation at a constant relaxation time, on r²SCAN's bands with spin–orbit coupling and without rVV10", "program": "The DFT code and BoltzTraP2 26.3.1", "known_error": "In our only tests with gaps over 1 eV in r²SCAN, on three oxides and TiCoSb, whose gaps reach 2.2 eV, it fell short of all 14 measured coefficients, typically by a third. Our checks add no k-points between the lines that a note describes, so a value can occasionally be off by several times what they show, above all where many bands cross near an edge, as in a supercell."}, "notes": ["Each mass is that of one parabolic band with as many holes and the same conductivity or Seebeck coefficient.", "The values without an axis are for grains of all orientations side by side.", "While one sign of carrier conducts, the coefficient depends on how the relaxation time changes with energy, and not on its length. The second set of values has scattering in proportion to the density of states, which in doped crystals missed measurements by more, nearly always falling short, and sometimes had the wrong sign.", "Doping only moves the Fermi level in the static crystal's bands, which is crude at 10²¹ per cm³. Phonon drag and polarons are left out, and whether the crystal can be so doped or so heated isn't calculated.", "The remaining notes are on the crystal's structure and ground state.", "The gap in r²SCAN+rVV10 is typically 20 to 30% too narrow, by our tests."], "caution": "Some of these results are doubtful; see the notes after them.", "values": {"net_doping_per_cm3": [1e+18, 1e+19, 1e+20, 1e+21], "seebeck_coefficient_microvolt_per_K": {"300 K": [644, 447, 254, 93], "600 K": [736, 538, 341, 158], "900 K": [785, 587, 389, 198]}, "seebeck_coefficient_with_scattering_by_density_of_states_microvolt_per_K": {"300 K": [587, 390, 202, 57], "600 K": [680, 482, 286, 108], "900 K": [730, 532, 334, 146]}, "seebeck_coefficient_by_axis_microvolt_per_K": {"a": {"300 K": [704, 506, 312, 121], "600 K": [780, 581, 383, 185], "900 K": [817, 619, 420, 222]}, "c": {"300 K": [632, 434, 241, 81], "600 K": [721, 522, 326, 145], "900 K": [771, 573, 375, 185]}}, "conductivity_over_relaxation_time_1e18_per_ohm_m_s": {"300 K": [0.021, 0.21, 2.0, 18], "600 K": [0.018, 0.18, 1.8, 17], "900 K": [0.016, 0.16, 1.6, 15]}, "conductivity_over_relaxation_time_by_axis_1e18_per_ohm_m_s": {"a": {"300 K": [0.0052, 0.052, 0.55, 7.9], "600 K": [0.007, 0.07, 0.71, 7.9], "900 K": [0.0073, 0.073, 0.73, 7.4]}, "c": {"300 K": [0.051, 0.51, 5.0, 39], "600 K": [0.04, 0.4, 4.0, 34], "900 K": [0.033, 0.33, 3.2, 29]}}, "fermi_level_below_the_valence_band_top_eV": {"300 K": [-0.13, -0.07, 0.0, 0.1], "600 K": [-0.31, -0.19, -0.07, 0.08], "900 K": [-0.53, -0.35, -0.17, 0.03]}, "conductivity_mass_in_electron_masses": {"300 K": [1.4, 1.4, 1.4, 1.5], "600 K": [1.6, 1.6, 1.6, 1.7], "900 K": [1.8, 1.8, 1.8, 1.9]}, "seebeck_mass_in_electron_masses": {"300 K": [3.2, 3.2, 3.3, 3.3], "600 K": [3.3, 3.3, 3.3, 3.3], "900 K": [3.2, 3.2, 3.2, 3.1]}, "highest_power_factor_over_relaxation_time_1e10_W_per_m_K2_s": {"300 K": 17, "600 K": 41, "900 K": 57}, "doping_at_that_power_factor_per_cm3": {"300 K": 4e+20, "600 K": 1e+21, "900 K": 1e+21}, "seebeck_coefficient_at_that_power_factor_microvolt_per_K": {"300 K": 142, "600 K": 158, "900 K": 198}, "gap_of_these_bands_eV": 2.4}, "structure": {"origin_choice": 2, "cell": {"a": 4.903, "c": 9.677}, "sites": [["Ba", "2a", 0.75, 0.25, 0], ["Ba", "2c", 0.25, 0.25, 0.3445], ["O", "2c", 0.25, 0.25, 0.0948], ["Se", "2c", 0.25, 0.25, 0.6996]], "relaxed_in": "r²SCAN+rVV10", "starting_structure": "a calculated one from the Alexandria database"}, "ground_state": {"method": "r²SCAN+rVV10", "program": "dft", "energy_above_hull_meV_per_atom": 29, "magnetic_order": "none"}, "notes_on_the_results": {"notes": ["The bands have a gap of 2.40 eV, against a gap of 2.46 eV without spin–orbit coupling.", "Within 0.3 eV of their top, the valence bands have maxima at Γ (one valley), at Γ (one valley, 0.06 eV lower), at Γ (one valley, 0.14 eV lower) and at M (one valley, 0.24 eV lower). Valleys with a barrier of under 15 meV between them count as one. Where two bands cross, the interpolation can make the crossing look like a valley.", "The sums count the calculated bands' states within 1.2 eV of the band edges, with BoltzTraP2's limit on the Fermi function's argument (fd._FD_XMAX) set to 60. For the second set, our script finds the mean squared velocity at each energy in bins of 0.005 meV, on up to eight randomly shifted k-meshes.", "BoltzTraP2 interpolated the bands from 570 k-points that symmetry leaves distinct, and misses further points near the edges by about 1 meV. The crystal's lattice planes lie up to 9.7 Å apart, so each k-point near a band edge was put on a line of 12 across the zone, at right angles to those planes. As a check, the sums were repeated with lines of half as many, and with a Fourier series that is smoother from one line to the next, each time with other random shifts. That changes the given tables of Seebeck coefficients and conductivities by 2% or less, with a coefficient's size taken as at least 86 μV/K and at most 500.", "The highest power factor is sought among the dopings of 10¹⁷ to 10²¹ per cm³ that give the coefficient the carriers' own sign, and leave the Fermi level within 0.5 eV of the gap. At 600 and 900 K it is still rising at one of those limits."]}, "run_times": {"this_property": ["r²SCAN single point, 2 runs (8 atoms): 8 s (75 k-points) and 12 s (192 k-points) on 4 vCPUs (AMD EPYC).", "r²SCAN single point with band energies, 2 runs (8 atoms, 75 k-points): 10 s (bands at 10 k-points) and 14 s (bands at 46 k-points) on 4 vCPUs (AMD EPYC).", "r²SCAN+SOC single point with band energies, 3 runs (8 atoms, 75 k-points): from 8 s (bands at 30 k-points) to 32 s (bands at 70 k-points) on 16 vCPUs, summing to 63 s.", "r²SCAN+SOC single point with band energies, 2 runs (8 atoms, 75 k-points, bands at 206 k-points): 4.1 to 5.0 min each on 4 vCPUs (Intel Xeon).", "BoltzTraP2, band interpolation and Boltzmann transport, 3 runs (8 atoms, 13 bands): from 13 s (417 irreducible k-points) to 17 s (570 irreducible k-points) on 4 vCPUs (AMD EPYC), summing to 46 s.", "BoltzTraP2, band interpolation and search for valleys (8 atoms, 13 bands, 164 irreducible k-points): 3 s on 4 vCPUs (AMD EPYC).", "Together these used 60 vCPU-minutes."]}}